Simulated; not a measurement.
{"formula": "Fe4N", "space_group": "Pm-3m", "property": "relaxed structure and ground state", "method": {"name": "vdW-DF3-opt2", "program": "VASP 6.6.1", "in_general": "The crystal is relaxed with density functional theory in VASP, a plane-wave PAW code, using vdW-DF3-opt2, a nonlocal van der Waals functional, with spin. DFT starts from a learned potential's guess (PET-MAD or PET-OMat) where that lies near the starting structure, and from the starting structure too where the guess goes far. A few collinear magnetic orders are tried wherever a moment survives, and the relaxation keeps the starting symmetry unless such an order lowers it. All this is at 0 K, for perfectly ordered crystals, without zero-point energy, spin–orbit coupling or a Hubbard U. VASP gives the energies, forces and stresses, and our own optimiser moves the atoms and the cell, with the stress corrected for the finite cutoff.", "caveats": ["This functional's exchange is a GGA's, which makes a magnetic insulator's gap far too narrow, or closes it. In our test rev-vdW-DF2 gave NiCl₂ 1.0 eV, where HSE06 gave 4.2.", "This is the accepted structure, with N in an octahedron of Fe. It has also been described in P-43m."]}, "notes": ["This functional's exchange is a GGA's, which makes a magnetic insulator's gap far too narrow, or closes it. In our test rev-vdW-DF2 gave NiCl₂ 1.0 eV, where HSE06 gave 4.2."], "structure": {"cell": {"a": 3.752}, "sites": [["Fe", "1a", 0, 0, 0], ["Fe", "3c", 0, 0.5, 0.5], ["N", "1b", 0.5, 0.5, 0.5]], "relaxed_in": "vdW-DF3-opt2", "starting_structure": "a calculated one from the Alexandria database", "before_relaxation": {"space_group": "Pm-3m", "cell": {"a": 3.793}, "sites": [["Fe", "1a", 0, 0, 0], ["Fe", "3c", 0, 0.5, 0.5], ["N", "1b", 0.5, 0.5, 0.5]]}}, "values": {"volume_Å3_per_atom": 10.57, "density_g_per_cm3": 7.46, "formation_energy_eV_per_atom": -0.096, "band_gap_eV": 0.0, "magnetic_order": "ferromagnetic", "net_spin_moment_μB_per_formula_unit": 9.52, "largest_atomic_spin_moment_μB": 2.95}, "notes_on_the_results": {"notes": ["Relaxed Fe₄N: space group Pm-3m, 5 atoms in the primitive cell, 10.57 Å³ per atom, 7.46 g/cm³", "Neighbours: Fe1 has 12 Fe at 2.65 Å [cuboctahedron]. Fe2 has 2 N at 1.88 Å (180° apart) and 12 Fe at 2.65 Å. N has 6 Fe at 1.88 Å [NFe₆ octahedron].", "Formation energy: −0.096 eV per atom, from ferromagnetic bcc Fe (space group Im-3m) and N₂ molecules.", "Magnetism: undecided, since the lowest states are too close to rank with confidence. One has opposed spins and no net moment, and the results here are for another, which is ferromagnetic, with a net moment of 9.52 μB per formula unit (μ₀M = 2.100 T). The pairs that N bridges at over 140° are Fe–N–Fe at 3.75 Å (180°). The moments within atomic spheres, whose radii are about 0.4 of each atom's shortest bond and so grow with it, are Fe1 2.95, Fe2 2.03 μB.", "This is the lowest state found from 16 collinear starts. On the structure relaxed from parallel spins, rougher runs with fewer k-points give the states these energies in meV per Fe, by the share of pairs that are opposed: parallel, 0; 1/3 of Fe1–Fe2 at 2.65 Å, 2/3 of Fe2–Fe2 at 2.65 Å and 1/3 of bridged Fe2–Fe2 at 3.75 Å, +29; 1/4 of Fe1–Fe2 at 2.65 Å, 1/4 of Fe2–Fe2 at 2.65 Å and half of bridged Fe2–Fe2 at 3.75 Å, +47; half of Fe1–Fe2 at 2.65 Å, half of Fe2–Fe2 at 2.65 Å and all of bridged Fe2–Fe2 at 3.75 Å, +139. With each relaxed and with the full k-points, the best other state lies 4.2 meV per Fe higher. The best other state turns over less often than the simplest orders do, as with two layers up and two down, or unevenly, as with one spin in four. The lowest of those simplest orders lies at +151 meV per Fe in the rougher runs. The list leaves out further states, from +48 up.", "Band gap (vdW-DF3-opt2): none, so it is a metal. The density of states at the Fermi level, averaged over about 0.1 eV, is 1.18 per eV per atom. Its spin polarisation is 39%, in favour of the minority spin."]}, "run_times": {"this_calculation": ["The learned potential PET-OMat, first guess at the structure, which DFT may not use (5 atoms): 9 s on 4 vCPUs (AMD EPYC).", "VASP, vdW-DF3-opt2 single point, 21 runs: from 24 s (5 atoms, 500 k-points, light settings) to 39 min (10 atoms, 216 k-points, spin-polarised, light settings) on 16 vCPUs, summing to 2.2 h.", "VASP, vdW-DF3-opt2 single point (20 atoms, 108 k-points, spin-polarised, light settings): 5.9 min on 32 vCPUs (AMD EPYC).", "The learned potential PET-OMat, finite-difference Hessian to precondition DFT's relaxation, 4 runs: from 7 s (10 atoms) to 8 s (5 atoms) on 4 vCPUs (AMD EPYC), summing to 31 s.", "VASP, vdW-DF3-opt2 relaxation, 4 runs (spin-polarised): from 2.9 min to 23 min (both of those: 5 atoms, 500 k-points, 3 steps) on 16 vCPUs, summing to 55 min.", "VASP, vdW-DF3-opt2 single point with band energies (5 atoms, 864 k-points, bands at 85 k-points, spin-polarised): 90 s on 16 vCPUs (AMD EPYC).", "Together these used 53 vCPU-hours."]}}